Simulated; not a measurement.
{"formula": "BaSrYBiO6", "space_group": "F-43m", "property": "effective masses", "method": {"name": "r²SCAN without spin–orbit coupling or phonons, as the bare bands' conductivity masses, averaged over each edge's carriers at 300 K", "program": "The DFT code and BoltzTraP2 26.3.1", "known_error": "In our tests against HSE06 with spin–orbit coupling, r²SCAN's mean masses were 8% off for the electrons of 12 semiconductors and 13% off for the holes of nine, which were mostly too light."}, "notes": ["The distance to the next band is the least at one k-point, among the states within 0.1 eV of the edge.", "Spin–orbit coupling on its heavy atoms can change the masses markedly.", "The remaining notes are on the crystal's structure and ground state.", "The gap in r²SCAN is typically 20 to 30% too narrow, by our tests."], "structure": {"cell": {"a": 8.548}, "sites": [["Ba", "4a", 0, 0, 0], ["Sr", "4b", 0.5, 0.5, 0.5], ["Y", "4c", 0.25, 0.25, 0.25], ["Bi", "4d", 0.75, 0.75, 0.75], ["O", "24g", 0.507, 0.25, 0.25]], "relaxed_in": "r²SCAN", "starting_structure": "a calculated one from the Materials Project"}, "values": {"electron_mass_mₑ": 0.5, "electron_density_of_states_mass_mₑ": 1.2, "effective_density_of_conduction_states_at_300_K_per_cm3": 3.2e+19, "conduction_bottom_at": "X", "distance_to_the_next_conduction_band_eV": 2.37, "hole_mass_mₑ": 2.2, "hole_density_of_states_mass_mₑ": 6.8, "effective_density_of_valence_states_at_300_K_per_cm3": 4.4e+20, "valence_top_at": "Γ", "distance_to_the_next_valence_band_eV": 0.0}, "ground_state": {"method": "r²SCAN", "program": "dft", "energy_above_hull_meV_per_atom": 52, "magnetic_order": "none"}, "notes_on_the_results": {"notes": ["The conduction band comes within 0.02 eV of its bottom at Γ too.", "Three bands meet at the valence top, to within 5 meV.", "The remaining notes are on the crystal's structure and ground state.", "Another structure of this formula, one from the Materials Project in space group P222, lies 34 meV per atom below the crystal."]}, "run_times": {"this_property": ["r²SCAN single point with band energies, 3 runs (10 atoms, 4×4×4 k-mesh): from 7 s (bands at 2 k-points) to 25 s (bands at 108 k-points) on 4 vCPUs (AMD EPYC), summing to 41 s.", "r²SCAN single point with band energies, 3 runs (10 atoms, 4×4×4 k-mesh): from 9 s (bands at 223 k-points) to 16 s (bands at 320 k-points) on 16 vCPUs (AMD EPYC), summing to 40 s.", "BoltzTraP2, band interpolation and Boltzmann transport (10 atoms, 6 bands, 329 irreducible k-points): 11 s on 4 vCPUs (AMD EPYC).", "Together these used 14 vCPU-minutes."]}}